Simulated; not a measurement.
{"series": "Sharp joins of Mo and rock-salt TaN", "what_changes": "their faces or their orientation, and with those the strains of the match", "about": "These values are gathered from the members' own records, and the series may have further members that aren't given here. A pair of members is compared in the methods that have both. The methods disagree on it if two put it in opposite orders, each by more than any stated margin, and it's otherwise too close to tell if one is within that margin. Signs are counted likewise. A percentage is null where the mean size is within the margin. Agreement between methods doesn't show that they're right.", "quantities": [{"quantity": "the specific resistance at 300 K, in fΩ m²"}, {"quantity": "the work of adhesion (the least, where several interfaces were parted), in J/m²", "methods_and_checks": ["Plane-wave DFT, at 0 K, with the other methods as single points. Works of adhesion missed our lab check, on 12 similar pairs, nearly all with Cu. Clean cells at 0 K differed from the measurements, most of which were made hot, by 99% of their size on average (10 too high)."], "members": [{"member": "N-terminated rock-salt TaN(111) | Mo(110)", "note": "5:6 cells of TaN:Mo, with their closest rows of metal atoms 19° apart and strains of up to 0.7%. At the TaN's face with the upper Mo, the outer N atoms have slipped sideways, to lie nearly over the next N plane's, as in WC-type TaN. Its work is counted to the lower of two forms of the bare TaN, rebuilt or as cut, and so needn't be that of a quick cleavage. No cut within the TaN was tried, and one may be weaker.", "r²SCAN": 2.54, "PBEsol": 3.12, "RPBE": 1.86}, {"member": "Ta-terminated rock-salt TaN(111) | Mo(110)", "note": "5:6 cells of TaN:Mo, with their closest rows of metal atoms 19° apart and strains of up to 0.7%. These values are for the TaN's ideal Ta face. The lowest form that we found with N moved out from beneath such a face (2 N, where each plane has 5 sites) is 0.52 J/m² lower in r²SCAN (10% of that interface's work). Parting that form where it has such N takes 4.00 J/m² in r²SCAN, counted to bare TaN that keeps the moved N, and not to the ideal bare face, which mostly lies higher.", "r²SCAN": 5.21, "PBEsol": 5.38, "RPBE": 4.55}], "agreement": {"margin": 0.05, "all methods": {"on_each_member's_sign": {"agree": 2, "disagree": 0}, "on_each_pair's_order": {"agree": 1, "disagree": 0}}, "PBEsol against r²SCAN": {"on_each_member's_sign": {"agree": 2, "disagree": 0}, "on_each_pair's_order": {"agree": 1, "disagree": 0}, "mean_difference": 0.375, "mean_absolute_difference_as_percent_of_the_mean_size": 9.7, "mean_absolute_difference_in_changes_between_members_as_percent_of_their_mean_size": 15.4}, "RPBE against r²SCAN": {"on_each_member's_sign": {"agree": 2, "disagree": 0}, "on_each_pair's_order": {"agree": 1, "disagree": 0}, "mean_difference": -0.67, "mean_absolute_difference_as_percent_of_the_mean_size": 17.3, "mean_absolute_difference_in_changes_between_members_as_percent_of_their_mean_size": 0.7}}}]}